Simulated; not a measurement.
{"formula": "FeRh7", "space_group": "Fm-3m", "property": "magnetic moments under pressure", "method": {"name": "r²SCAN, from cells of slightly less and more volume with the shape and atoms relaxed, at 0 K", "program": "dft", "known_error": "In our tests of r²SCAN on three strongly magnetic metals, the net moment's fall with pressure was within 12% of the measured one in two of them, but three times too small in YFe₂, and in 29 crystals whose d ln m/d ln V was 1 or more, another meta-GGA found no magnetic order in half, and typically differed by a factor of two in the rest."}, "notes": ["The remaining notes are on the crystal's structure and ground state.", "r²SCAN can give a metal moments that are too large, or that the real one lacks, and can choose the wrong order."], "structure": {"cell": {"a": 7.579}, "sites": [["Fe", "4a", 0, 0, 0], ["Rh", "4b", 0.5, 0.5, 0.5], ["Rh", "24d", 0, 0.25, 0.25]], "relaxed_in": "r²SCAN", "starting_structure": "a calculated one from the Alexandria database"}, "values": {"log_moment_slope_with_log_volume": 0.56, "hydrostatic_bulk_modulus_GPa": 264}, "ground_state": {"method": "r²SCAN", "program": "dft", "energy_above_hull_meV_per_atom": 0, "magnetic_order": "antiferromagnetic"}, "notes_on_the_results": {"notes": ["With 2% less and more volume (steps of 0.02 in ln V), and the shape and atoms relaxed, in the same magnetic order, the pressure changes by +5.55 and −5.02 GPa, which is a bulk modulus of 264 GPa.", "The integral of the spin density's size, which is 0.53 μB per atom, changes by −1.13% when squeezed and by +1.11% when stretched, so d ln m/d ln V is 0.56."]}, "run_times": {"this_property": ["r²SCAN relaxation in a fixed cell, 5 runs (16 atoms, 392 k-points, spin-polarised, 1 step): 14 to 15 s each on 16 vCPUs (AMD EPYC), summing to 74 s."]}}